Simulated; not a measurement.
{"formula": "Gd3FeGaS7", "space_group": "P6_3", "property": "a calculation that gave no result", "of": {"calculation": "magnetocrystalline anisotropy", "settings": {"functional": "r2SCAN", "self-consistent": true}}, "method": {"name": "magnetocrystalline anisotropy, for the crystal as relaxed in r²SCAN", "program": "dft"}, "notes": ["The remaining notes are on the crystal's structure and ground state.", "r²SCAN can choose the wrong magnetic order, or give one to a crystal that really has none."], "caution": "The crystal's structure or ground state is in some doubt; see the notes after the results.", "structure": {"cell": {"a": 9.711, "c": 6.155}, "sites": [["Gd", "6c", 0.1538, 0.3769, 0], ["Fe", "2a", 0, 0, 0.3243], ["Ga", "2b", "1/3", "2/3", 0.4243], ["S", "2b", "1/3", "2/3", 0.7889], ["S", "6c", 0.09, 0.5691, 0.2696], ["S", "6c", 0.1006, 0.2358, 0.5834]], "relaxed_in": "r²SCAN", "starting_structure": "a measured one from the Crystallography Open Database"}, "ground_state": {"method": "r²SCAN", "program": "dft", "energy_above_hull_meV_per_atom": 8, "magnetic_order": "ferrimagnetic"}, "notes_on_the_results": {"notes": ["The anisotropy is not settled, since the spins' response to spin–orbit coupling comes out unstable. An unstable response may be the method's fault, or the calculated collinear order may be no minimum.", "The remaining notes are on the crystal's structure and ground state.", "In its magnetic order, a distortion strains the crystal by up to 0.4% and shifts atoms by up to 0.03 Å, which is averaged out in the structure that is given.", "Without a U, the gap in r²SCAN of a compound with moments on an open d shell can be several times too narrow."]}, "run_times": {"this_calculation": ["r²SCAN single point with force-theorem magnetic anisotropy, stopped by an error, 3 runs (24 atoms, 45 k-points, spin-polarised): 4.3 to 13 min each on 16 vCPUs (AMD EPYC), summing to 24 min."]}}